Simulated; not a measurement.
{"material": "amorphous Al₃₄Nb₁₁Te₅₅ oxide", "family": "optical oxide films and glasses", "design": {"base": "Te", "second": "Nb", "second_percent": 11, "third": "Al", "third_percent": 34, "fourth": null, "fourth_percent": 0}, "nominal_atomic_percent": {"Al": 11.79, "Nb": 3.81, "O": 65.34, "Te": 19.06}, "method": "One cell of this glass, which learned potentials quenched from the melt and DFT then relaxed. One cell's values scatter about the glass's. Springs kept the hot anions from pairing. So fast a quench leaves more disorder than a real glass has, and the composition may really crystallise or unmix. VASP then calculated the cells in r²SCAN+rVV10 at one k-point, without spin. A cell counts as relaxed if no force is over 0.15 eV/Å. A learned potential proposes how the ions follow a strain or a field, and directions in which it slides are pinned. That can leave one cell's modulus a fifth too high. The moduli are Voigt's averages, an upper bound. Neighbours are counted within 1.32 times the cation's usual distance to its three nearest anions, and their means are over the cations. The mean bond length averages each kind of bond's median. The formation energy is from the elements' crystals and molecules, whose runs had their own cutoff and k-meshes, with no correction. The electrons' responses are plain r²SCAN's. The spectrum is of independent electrons on a finer mesh, with the empty bands raised by HSE06's shift. Tauc's line is fitted where α is 30,000 to 200,000 per cm, and no gap is given where it ends well below the cells' lowest transitions. The index is at 633 nm, from ε∞ in a finite field, with that spectrum's dispersion.", "check_against_measurements": {"summary": "Against measurements on dense films and bulk glasses of oxides and oxynitrides, this method's mean error, and its root-mean-square error in a change, were: density 1% low and 5% (45 cases); Young's modulus 18% low and 21% (29 cases); index 1% high and 3% (34 cases); dielectric constant κ 3% low and 37% (76 cases); Tauc gap 13% low and 23% (31 cases, and 1 with no value). Over amorphous materials of all sorts, they were 1% high and 2% for 50 bond lengths, and 1% high and 13% for 53 coordination numbers. No formation energy or thermal conductivity was compared.", "properties": {"density": {"bar": "met", "least_change_taken_as_resolved": "12%"}, "Young's modulus": {"bar": "missed, with an error in a change of 21% (23% among films), against a bar of 11% and 64% for predicting no change", "least_change_taken_as_resolved": "26%"}, "refractive index": {"bar": "missed, with an error in a change of 4.1% among films, against a bar of 3.5% and 19% for predicting no change", "least_change_taken_as_resolved": "7%"}, "dielectric constant κ": {"bar": "missed, with an error in a change of 37% (45% among films), against a bar of 15% and 90% for predicting no change", "least_change_taken_as_resolved": "57%"}, "Tauc gap": {"bar": "missed, with an error in a change of 23%, against a bar of 9% and 39% for predicting no change", "least_change_taken_as_resolved": "26%"}, "mean bond length": {"bar": "missed, with an error in a change of 2.7% among films, against a bar of 2% and 22% for predicting no change", "least_change_taken_as_resolved": "4%"}, "mean coordination number": {"bar": "missed, with an error in a change of 13% (15% among films), against a bar of 10% and 69% for predicting no change", "least_change_taken_as_resolved": "17%"}}}, "atoms_in_the_cell": {"Al": 12, "Nb": 4, "O": 66, "Te": 19}, "density_g_per_cm3": 4.801, "youngs_modulus_gpa": 64.468, "mean_coordination": 4.429, "mean_bond_length_angstrom": 1.9, "formation_energy_ev_per_atom": -1.963, "bulk_modulus_gpa": 45.314, "shear_modulus_gpa": 25.524, "failures": [], "structure_from_the_learned_potential": {"cubic_cell_side_angstrom": 11.21, "positions_angstrom": {"Al": [[3.417, 7.28, 5.827], [4.939, 9.76, 11.182], [7.944, 7.244, 3.322], [9.263, 9.038, 5.867], [1.639, 4.781, 6.083], [0.533, 8.837, 4.652], [8.245, 6.795, 0.115], [6.275, 8.492, 4.934], [3.163, 9.893, 4.664], [2.178, 7.78, 8.272], [7.833, 3.745, 7.498], [9.107, 9.24, 1.222]], "Nb": [[10.897, 5.827, 3.276], [9.254, 0.279, 3.72], [9.666, 4.259, 9.945], [7.088, 6.94, 7.87]], "O": [[8.238, 9.922, 10.979], [1.51, 0.825, 7.802], [10.229, 2.155, 5.056], [4.495, 8.646, 5.064], [3.104, 3.988, 5.444], [10.396, 10.767, 9.83], [0.055, 7.597, 3.468], [8.43, 1.851, 2.872], [9.013, 5.901, 3.513], [9.795, 7.995, 11.034], [3.854, 10.81, 3.207], [0.512, 5.665, 1.603], [3.969, 0.581, 8.808], [7.683, 5.473, 6.972], [3.234, 6.384, 4.175], [4.889, 5.982, 6.178], [8.857, 10.328, 7.077], [9.722, 2.889, 0.436], [5.814, 10.946, 0.97], [7.715, 0.543, 9.027], [8.076, 8.373, 4.706], [5.662, 5.831, 8.749], [0.488, 4.148, 10.15], [9.73, 3.906, 7.338], [2.594, 7.206, 9.879], [6.773, 5.859, 0.515], [7.969, 3.863, 9.269], [2.111, 8.643, 5.508], [2.633, 2.294, 10.672], [5.336, 9.278, 9.551], [3.817, 7.95, 7.538], [2.608, 3.924, 2.704], [4.84, 1.97, 1.975], [6.166, 7.041, 3.675], [8.551, 10.434, 2.439], [6.028, 3.462, 7.159], [2.5, 5.196, 0.11], [11.038, 0.919, 2.884], [7.649, 7.406, 9.663], [1.633, 9.766, 3.491], [6.475, 8.33, 6.764], [6.079, 9.43, 3.271], [9.221, 5.319, 0.238], [7.833, 0.194, 4.996], [0.5, 5.06, 4.791], [8.232, 7.775, 1.685], [10.302, 10.102, 4.691], [10.076, 2.183, 9.329], [4.47, 6.005, 1.894], [8.935, 7.699, 7.313], [4.857, 3.991, 11.201], [10.767, 8.103, 5.939], [8.257, 2.059, 6.869], [5.183, 8.237, 0.842], [2.128, 6.277, 6.91], [1.056, 3.306, 6.902], [10.35, 3.732, 2.84], [9.949, 5.929, 9.064], [0.39, 7.864, 8.399], [2.576, 9.671, 8.606], [3.543, 11.027, 6.001], [1.938, 8.126, 1.167], [10.79, 9.639, 1.563], [1.547, 1.142, 5.064], [7.2, 2.407, 0.502], [3.355, 10.521, 11.134]], "Te": [[5.633, 0.14, 2.834], [1.543, 3.523, 0.426], [0.475, 2.445, 3.813], [4.63, 7.846, 2.659], [4.455, 9.782, 7.948], [1.386, 9.953, 1.611], [7.441, 0.363, 6.999], [3.935, 4.623, 3.759], [9.29, 9.116, 9.56], [9.041, 0.938, 10.384], [8.601, 3.456, 1.869], [4.657, 4.697, 7.524], [10.592, 2.248, 7.099], [2.318, 0.219, 9.698], [5.004, 5.913, 11.196], [1.204, 6.705, 11.116], [2.729, 1.492, 6.512], [10.593, 6.648, 7.32], [5.37, 2.141, 0.172]]}}, "structure_relaxed_by_dft": {"cubic_cell_side_angstrom": 11.303, "positions_angstrom": {"Al": [[3.471, 7.322, 5.874], [4.958, 9.81, 11.286], [8.036, 7.308, 3.343], [9.349, 9.128, 5.899], [1.663, 4.818, 6.125], [0.55, 8.9, 4.715], [8.309, 6.882, 0.097], [6.338, 8.549, 4.972], [3.207, 9.915, 4.69], [2.201, 7.771, 8.344], [7.93, 3.788, 7.537], [9.153, 9.319, 1.226]], "Nb": [[10.99, 5.852, 3.316], [9.333, 0.248, 3.712], [9.756, 4.334, 10.041], [7.17, 6.996, 7.922]], "O": [[8.215, 10.021, 11.115], [1.565, 0.792, 7.857], [10.354, 2.233, 5.079], [4.552, 8.682, 5.109], [3.144, 4.042, 5.499], [10.409, 10.873, 9.984], [0.065, 7.607, 3.611], [8.561, 1.849, 2.853], [9.104, 5.962, 3.535], [9.821, 8.134, 11.076], [3.884, 10.851, 3.247], [0.462, 5.783, 1.623], [4.011, 0.504, 8.903], [7.758, 5.529, 7.03], [3.329, 6.43, 4.213], [4.938, 6.034, 6.247], [8.911, 10.418, 7.074], [9.765, 2.951, 0.438], [5.778, 11.003, 1.02], [7.853, 0.529, 9.018], [8.157, 8.429, 4.746], [5.738, 5.885, 8.802], [0.486, 4.234, 10.258], [9.806, 3.949, 7.316], [2.603, 7.25, 9.978], [6.833, 5.948, 0.482], [8.085, 3.888, 9.317], [2.154, 8.664, 5.516], [2.664, 2.415, 10.768], [5.353, 9.325, 9.642], [3.833, 8.009, 7.602], [2.617, 4.026, 2.755], [4.841, 1.976, 2.025], [6.244, 7.119, 3.686], [8.594, 10.499, 2.45], [6.113, 3.533, 7.214], [2.489, 5.273, 0.173], [11.122, 0.917, 2.931], [7.708, 7.504, 9.729], [1.636, 9.807, 3.505], [6.539, 8.367, 6.802], [6.13, 9.522, 3.335], [9.288, 5.41, 0.208], [7.946, 0.251, 5.013], [0.547, 5.059, 4.805], [8.309, 7.832, 1.695], [10.38, 10.163, 4.676], [10.194, 2.241, 9.406], [4.561, 6.064, 1.918], [9.022, 7.777, 7.374], [4.91, 4.063, 0.088], [10.894, 8.281, 6.078], [8.331, 2.091, 6.9], [5.233, 8.293, 0.869], [2.171, 6.314, 6.958], [1.053, 3.361, 6.958], [10.455, 3.748, 2.853], [10.02, 5.954, 9.073], [0.42, 7.877, 8.492], [2.6, 9.712, 8.687], [3.525, 11.062, 6.037], [1.929, 8.188, 1.18], [10.846, 9.616, 1.665], [1.528, 1.174, 5.125], [7.213, 2.478, 0.605], [3.353, 10.534, 11.195]], "Te": [[5.65, 0.099, 2.869], [1.546, 3.575, 0.412], [0.473, 2.47, 3.799], [4.691, 7.879, 2.686], [4.49, 9.819, 8.035], [1.334, 9.986, 1.645], [7.535, 0.394, 7.003], [3.957, 4.648, 3.823], [9.208, 9.268, 9.666], [9.123, 1.02, 10.399], [8.671, 3.466, 1.898], [4.742, 4.751, 7.59], [10.704, 2.33, 7.086], [2.356, 0.133, 9.748], [5.056, 5.973, 0.016], [1.217, 6.767, 11.216], [2.745, 1.429, 6.536], [10.678, 6.758, 7.379], [5.395, 2.215, 0.249]]}}, "run_times": ["melt and quench on the learned potential PET-MAD-S 1.6 (with VASP's single points, to correct its pressure), 6 runs (101 to 104 atoms): 7,032 to 11,407 s each on 4 vCPUs (AMD EPYC).", "r²SCAN+rVV10 relaxation in VASP, 6 runs (101 to 104 atoms): 353 to 2,153 s each on 16 vCPUs (AMD EPYC, Intel Xeon).", "r²SCAN response to a field in VASP, 4 runs (101 to 104 atoms): 1,517 to 3,493 s each on 16 vCPUs (AMD EPYC).", "r²SCAN+rVV10 force constants in VASP, 4 runs (101 to 104 atoms): 513 to 910 s each on 16 vCPUs (AMD EPYC, Intel Xeon).", "r²SCAN+rVV10 elastic constants in VASP, 6 runs (101 to 104 atoms): 736 to 1,572 s each on 16 vCPUs (AMD EPYC, Intel Xeon).", "HSE06 levels in VASP, 4 runs (101 to 104 atoms): 252 to 406 s each on 16 vCPUs (AMD EPYC, Intel Xeon).", "r²SCAN optical spectrum in VASP, 4 runs (101 to 104 atoms): 604 to 1,037 s each on 16 vCPUs (AMD EPYC)."]}